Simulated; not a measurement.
{"formula": "Mo5Cr3", "space_group": "Cmmm", "property": "plasma frequency and Fermi velocity", "method": {"name": "r²SCAN", "program": "The DFT code and BoltzTraP2 26.3.1", "known_error": "In our tests on 28 metals, its plasma frequencies missed the measured ones by 13% in the median and were mostly too high, most of all in the magnets Fe and FeSn, at 1.7 and 2.6 times the measured."}, "notes": ["BoltzTraP2 interpolated the bands from 768 irreducible k-points. The sums over the Fermi surface are at 300 K, without spin–orbit coupling. The plasma frequency is Drude's, unscreened. All electrons are taken to have one mean free path λ, which isn't calculated. Correlations that make electrons heavier are left out.", "These are the figures of the magnetic order that is given, and can change much with that order.", "The remaining notes are on the crystal's structure and ground state.", "r²SCAN puts the magnetic metals Cr, Fe and Co too low in energy beside many of their compounds, so one that has been made can seem unstable, most of all where that element is among its competing phases.", "r²SCAN can give a metal moments that are too large, or that the real one lacks, and can choose the wrong order."], "structure": {"cell": {"a": 6.113, "b": 8.643, "c": 4.314}, "sites": [["Mo", "2a", 0, 0, 0], ["Mo", "4e", 0.25, 0.25, 0], ["Mo", "4h", 0.2545, 0, 0.5], ["Cr", "2b", 0.5, 0, 0], ["Cr", "4j", 0, 0.253, 0.5]], "relaxed_in": "r²SCAN", "starting_structure": "a calculated one from the Alexandria database"}, "values": {"plasma_frequency_eV": 6.01, "rms_fermi_velocity_1e5_m_per_s": 6.24, "resistivity_times_mean_free_path_1e-16_ohm_m2": 8.96, "lowest_plasma_frequency_eV": 5.73, "highest_plasma_frequency_eV": 6.15, "resistivity_times_mean_free_path_along_best_axis_1e-16_ohm_m2": 8.48, "resistivity_times_mean_free_path_along_worst_axis_1e-16_ohm_m2": 9.94, "spin_polarisation_of_current_percent": -20}, "ground_state": {"method": "r²SCAN", "program": "dft", "energy_above_hull_meV_per_atom": 157, "magnetic_order": "ferrimagnetic"}, "notes_on_the_results": {"notes": ["The plasma frequency is 6.15 eV along b, 6.14 along a and 5.73 along c, with a root mean square of 6.01.", "The resistivity times λ is 8.48 × 10⁻¹⁶ Ω m² along b, 8.61 along a and 9.94 along c, with a harmonic mean of 8.96.", "The mean plasma frequency is 3.79 eV for the majority spin and 4.66 eV for the minority spin, which add in squares. In these sums the two spins have 0.24 and 0.27 states per eV and atom, with root-mean-square velocities of 5.74 and 6.65 × 10⁵ m/s. With one relaxation time, the current's spin polarisation is 20%, in favour of the minority spin."]}, "run_times": {"this_property": ["r²SCAN single point with band energies, 6 runs (8 atoms, 768 k-points, spin-polarised): from 17 s (bands at 120 k-points) to 45 s (bands at 320 k-points) on 16 vCPUs (AMD EPYC), summing to 2.5 min.", "BoltzTraP2, band interpolation and Boltzmann transport, 3 runs (8 atoms): from 14 s (20 bands, 120 irreducible k-points) to 20 s (20 bands, 768 irreducible k-points) on 4 vCPUs (AMD EPYC), summing to 51 s.", "Together these used 44 vCPU-minutes."]}}